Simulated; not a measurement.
{"material": "Im-3m K(110) on Pnma IrGe(011)", "family": "joints between two conductors", "design": {"substrate": "IrGe", "film": "K", "fit": 1}, "method": "One abrupt interface between two stoichiometric slabs in vacuum, at 0 K, with the film strained to the substrate. Indices are on the axes of each space group's standard setting. Each crystal was relaxed beforehand in r²SCAN+rVV10 in VASP. The learned potential PET-MAD ranked its faces and endings, and with D3 chose the arrangement, and but for magnetic metals and some other magnets set the film's thinning and inner displacements and each slab's far face, which DFT holds as they are. r²SCAN+rVV10 in our DFT code (PAW, 480 eV, dipole correction) relaxed up to 6 Å on each side of the interface, and the same atoms of each slab alone, for up to three pairs of endings. The values are those of the pair with the highest work of separation less the cost of its two cuts, which is the potential's less what the bare slabs gain in DFT.", "check_against_measurements": {"summary": "The works were compared with published values for 30 pairs. The 6 pairs of solid elements, whose values rest on estimated surface energies, were 0.27 J/m² off (root mean square), but the 24 of a metal on a carbide, nitride or boride, mostly measured as liquid drops and then raised by 28% (the median by which the solid metals' calculated surface energies exceed their liquids' measured surface tensions), were 1.3 J/m² too high on average, and their differences hardly beat predicting none (1.15 against 1.26 J/m²). The work functions of 41 faces, nearly all of elements, were 0.31 eV off, and 0.11 eV too low on average. Works between other compounds, and the distance, are unchecked. About a fifth of the library was added after this comparison: most of its magnets, ordered alloys and semimetals, every crystal of over 24 atoms, and those with Pr, Nd or a noble gas.", "properties": {"work of separation": {"bar": "missed, with an error in a change of 1.18 J/m², against a bar of 0.45 and 1.44 for predicting no change", "least_change_taken_as_resolved": "1.45 J/m²"}, "contact potential": {"bar": "missed, with an error in a change of 0.41 eV, against a bar of 0.30 and 0.82 for predicting no change", "least_change_taken_as_resolved": "0.45 eV"}}}, "warnings": ["Nothing tests how far the two crystals would react in time, or whether this interface could be grown. Other faces, endings or oxygen contents can give very different values."], "caution": "Some of these results are doubtful; see the notes after them.", "substrate": {"formula": "IrGe", "space_group": "Pnma", "lattice_lengths_A": [5.56, 3.551, 6.255], "face": "(011)", "cells_in_the_ending": 1, "outer_planes_before_relaxing": "Ge₂, Ir₄ at 1.0 Å, Ge₂ at 2.0 Å", "on_the_relaxed_bare_face": "each element's outermost atom lies at a depth of 0.0 Å for Ge and 0.7 Å for Ir", "bare_work_function_eV": 4.8}, "film": {"formula": "K", "space_group": "Im-3m", "lattice_lengths_A": [5.304, 5.304, 5.304], "face": "(110)", "cells_in_the_ending": 1, "outer_planes_before_relaxing": "K, K at 3.8 Å", "note": "The lattice lengths are the unstrained crystal's, and the bare levels the strained film's.", "bare_work_function_eV": 2.41}, "fit": "2 cells of K(110) on 1 of IrGe(011), with [001] along [100], in 40.0 Å² and 40 atoms; the film is strained by +4.8% and −4.1% in the plane and −1.2% along its normal", "values": {"work_of_separation_J_per_m2": 1.27, "shortest_distance_across_A": 3.18, "contact_potential_eV": -2.39}, "standard_errors": {}, "definitions": {"work_of_separation_J_per_m2": "The energy to part the interface into two relaxed slabs, with the film still strained.", "shortest_distance_across_A": "The shortest distance between an atom of the substrate and one of the film.", "contact_potential_eV": "The film's work function less the substrate's, on the bare faces that join."}, "search": ["the learned potential PET-MAD, with D3's dispersion, relaxed 32 placings, and has a work of separation of 1.23 J/m² for this one", "IrGe ends, before relaxing and in one cell of its face, in Ge₂, Ir₄ at 1.0 Å, Ge₂ at 2.0 Å"], "other_endings": [], "bonding": "shortest distance across 3.18 Å (K–Ir, the film's atom first); contacts within 1.17 times their covalent radii and 0.7 Å of both atoms' shortest: K–Ir 15.0 per nm² at 3.18–3.57 Å, K–Ge 10.0 per nm² at 3.32–3.44 Å", "structure": {"cell_A": [[5.56, 0.0, 0.0], [0.0, 7.192, 0.0], [0.0, 0.0, 38.4]], "symbols": "Ge Ge Ir Ir Ir Ir Ge Ge Ge Ge Ir Ir Ir Ir Ge Ge Ge Ge Ir Ir Ir Ir Ge Ge Ge Ge Ir Ir Ir Ir Ge Ge K K K K K K K K", "substrate_atoms": 32, "positions_from_the_learned_potential_A": [[1.79, 0.15, 7.07], [0.99, 3.74, 7.08], [2.81, 2.23, 7.81], [5.53, 5.83, 7.81], [2.74, 5.28, 7.97], [0.04, 1.69, 7.97], [3.85, 0.16, 8.85], [4.48, 3.76, 8.85], [1.67, 1.91, 9.93], [1.11, 5.51, 9.93], [2.78, 3.94, 10.83], [5.56, 0.34, 10.83], [2.78, 7.1, 11.09], [5.55, 3.51, 11.08], [3.84, 1.95, 11.97], [4.5, 5.54, 11.97], [1.71, 3.66, 13.03], [1.07, 0.07, 13.03], [2.78, 5.7, 13.93], [0.0, 2.1, 13.93], [2.77, 1.67, 14.17], [0.01, 5.27, 14.17], [3.88, 3.7, 15.06], [4.46, 0.1, 15.06], [1.72, 5.41, 16.16], [1.06, 1.82, 16.16], [2.83, 0.29, 17.0], [5.51, 3.89, 17.0], [2.76, 3.35, 17.22], [0.03, 6.95, 17.21], [3.76, 5.45, 18.03], [4.58, 1.85, 18.03], [2.72, 4.05, 31.33], [5.5, 4.05, 27.63], [2.85, 4.1, 23.94], [0.87, 4.88, 19.88], [5.5, 0.45, 31.33], [2.72, 0.45, 27.63], [5.43, 0.51, 23.94], [1.9, 1.28, 19.87]], "relaxed_positions_A": [[1.79, 0.15, 7.07], [0.99, 3.74, 7.08], [2.81, 2.23, 7.81], [5.53, 5.83, 7.81], [2.74, 5.28, 7.97], [0.04, 1.69, 7.97], [3.85, 0.16, 8.85], [4.48, 3.76, 8.85], [1.67, 1.91, 9.93], [1.11, 5.51, 9.93], [2.78, 3.94, 10.83], [5.56, 0.34, 10.83], [2.78, 7.1, 11.09], [5.55, 3.51, 11.08], [3.84, 1.95, 11.97], [4.5, 5.54, 11.97], [1.7, 3.66, 13.01], [1.08, 0.07, 13.01], [2.79, 5.7, 13.94], [-0.01, 2.1, 13.94], [2.76, 1.67, 14.17], [0.02, 5.26, 14.17], [3.87, 3.7, 15.05], [4.47, 0.1, 15.05], [1.72, 5.44, 16.16], [1.06, 1.84, 16.16], [2.82, 0.31, 17.0], [5.52, 3.91, 17.0], [2.75, 3.37, 17.22], [0.03, 6.96, 17.22], [3.77, 5.47, 18.03], [4.57, 1.87, 18.03], [2.73, 4.06, 31.33], [5.51, 4.06, 27.63], [2.84, 4.12, 23.94], [0.91, 4.9, 19.87], [5.51, 0.47, 31.33], [2.73, 0.47, 27.63], [5.43, 0.53, 23.94], [1.87, 1.3, 19.87]], "largest_force_eV_per_A": 0.03}, "notes_on_the_results": {"warnings": ["The joined cell has rearranged, moving an atom of K in K by 1.3 Å, and another search could end elsewhere."]}, "run_times": ["structure search with the learned potential PET-MAD and D3 (40 atoms): 82 s on 16 vCPUs (AMD EPYC).", "r²SCAN+rVV10 relaxation of a slab in our DFT code, 2 runs (32 to 40 atoms): 65 to 69 s each on 16 vCPUs (Intel Xeon).", "r²SCAN+rVV10 single point of a slab in our DFT code, 2 runs (32 to 40 atoms): 100 to 116 s each on 16 vCPUs (Intel Xeon).", "r²SCAN+rVV10 relaxation of a slab in our DFT code (8 atoms): 23 s on 16 vCPUs (Intel Xeon).", "r²SCAN+rVV10 single point of a slab in our DFT code (8 atoms): 28 s on 16 vCPUs (Intel Xeon)."]}